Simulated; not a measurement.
{"formula": "MgPd4Ag", "space_group": "C2/m", "property": "plasma frequency and Fermi velocity", "method": {"name": "r²SCAN", "program": "The DFT code and BoltzTraP2 26.3.1", "known_error": "In our tests on 28 metals, its plasma frequencies missed the measured ones by 13% in the median and were mostly too high, most of all in the magnets Fe and FeSn, at 1.7 and 2.6 times the measured."}, "notes": ["BoltzTraP2 interpolated the bands from 4667 irreducible k-points. The sums over the Fermi surface are at 300 K, without spin–orbit coupling. The plasma frequency is Drude's, unscreened. All electrons are taken to have one mean free path λ, which isn't calculated. Correlations that make electrons heavier are left out."], "structure": {"cell": {"a": 7.446, "b": 4.601, "c": 5.494, "beta": 95.63}, "sites": [["Mg", "2a", 0, 0, 0], ["Pd", "4i", 0.3325, 0, 0.8443], ["Pd", "4i", 0.3337, 0, 0.3412], ["Ag", "2c", 0, 0, 0.5]], "relaxed_in": "r²SCAN", "starting_structure": "a calculated one from the Alexandria database"}, "values": {"plasma_frequency_eV": 4.76, "rms_fermi_velocity_1e5_m_per_s": 5.46, "resistivity_times_mean_free_path_1e-16_ohm_m2": 13.8, "lowest_plasma_frequency_eV": 4.08, "highest_plasma_frequency_eV": 5.64, "resistivity_times_mean_free_path_along_best_axis_1e-16_ohm_m2": 10.8, "resistivity_times_mean_free_path_along_worst_axis_1e-16_ohm_m2": 16.7}, "ground_state": {"method": "r²SCAN", "program": "dft", "energy_above_hull_meV_per_atom": 79, "magnetic_order": "none"}, "notes_on_the_results": {"notes": ["The plasma frequency is 5.64 eV at 3° from the normal to the ab plane, 4.42 along b and 4.08 at 3° from a, with a root mean square of 4.76. On their own k-mesh, these sums have 0.45 states per eV and atom at the Fermi level.", "The resistivity times λ is 10.8 × 10⁻¹⁶ Ω m² at 7° from the normal to the ab plane, 15.3 along b and 16.7 at 7° from a, with a harmonic mean of 13.8."]}, "run_times": {"this_property": ["r²SCAN single point with band energies (6 atoms, 486 k-points, bands at 226 k-points): 26 s on 4 vCPUs (Intel Xeon).", "r²SCAN single point with band energies, 10 runs (6 atoms, 486 k-points): from 5 s (bands at 608 k-points) to 29 s (bands at 320 k-points) on 16 vCPUs, summing to 98 s.", "BoltzTraP2, band interpolation and Boltzmann transport, 3 runs (6 atoms, 6 bands): from 14 s (226 irreducible k-points) to 22 s (1,628 irreducible k-points) on 4 vCPUs (Intel Xeon), summing to 51 s.", "BoltzTraP2, band interpolation and Boltzmann transport (6 atoms, 6 bands, 4,667 irreducible k-points): 60 s on 32 vCPUs (Intel Xeon).", "Together these used 63 vCPU-minutes."]}}